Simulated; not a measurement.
{"formula": "CaMgB14", "space_group": "Imma", "property": "self-trapping of a carrier as a small polaron", "of": {"carrier": "electron"}, "method": {"name": "r²SCAN supercell at one k-point, searched from several distortions in PBEsol, with the carrier's self-interaction avoided by taking its energy from an orbital of the distorted, neutral cell and its forces from a run with a twentieth of it", "program": "VASP 6.6.1, with our DFT code for the permittivities", "known_error": "In 34 cases in oxides and halides, of which only three were free holes, it agreed with measurement on whether a carrier traps itself."}, "notes": ["A starting distortion around a single atom was calculated for Ca, and for no other element.", "Only a few of the crystal's bonds and sites were distorted, so a trap elsewhere isn't ruled out.", "The remaining notes are on the crystal's structure and ground state.", "The gap in r²SCAN is typically 20 to 30% too narrow, by our tests."], "structure": {"cell": {"a": 5.929, "b": 10.632, "c": 8.256}, "sites": [["Ca", "4e", 0, 0.25, 0.6395], ["Mg", "4c", 0.25, 0.25, 0.25], ["B", "8h", 0, 0.0829, 0.1716], ["B", "8h", 0, 0.1374, 0.3763], ["B", "8h", 0, 0.1654, 0.973], ["B", "16j", 0.158, 0.0599, 0.8392], ["B", "16j", 0.2482, 0.0772, 0.0455]], "relaxed_in": "r²SCAN", "starting_structure": "a calculated one from the Alexandria database"}, "values": {"trapping_energy_eV": 0.0}, "ground_state": {"method": "r²SCAN", "program": "our DFT code", "energy_above_hull_meV_per_atom": 22, "magnetic_order": "none"}, "notes_on_the_results": {"notes": ["The supercell has 128 atoms, and its images lie 10.2 Å apart. In that cell, at one mean-value k-point, away from Γ, VASP relaxed three starting distortions with PBEsol, in which none bound the electron, and then the likeliest of them with r²SCAN. In r²SCAN, at that k-point, the undistorted cell's lowest empty orbital is 62% on B and 37% on Ca, counting only what lies within spheres about the atoms, which would miss much of it if it is s-like.", "No self-trapped electron was found. From the likeliest starting structure it spread too far to count as localised in both functionals, even when the forces that it exerts on the atoms were artificially increased. So the trapping energy is given as 0. A large polaron, wider than the cell, isn't ruled out."]}, "run_times": {"this_property": ["Our DFT code, r²SCAN single point (32 atoms, 45 k-points): 6 s on 4 vCPUs (AMD EPYC).", "Our DFT code, r²SCAN DFPT Γ-point phonons, permittivity and Born charges with their ground state (32 atoms, 72 k-points, further k-points of its own for the field's response): 73 s on 16 vCPUs (AMD EPYC)."]}}